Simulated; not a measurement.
{"material": "amorphous SiO₂/largely crystalline HfO₂ with an oxide layer of 75% Gd and 25% Mg", "family": "dipole layers between amorphous silica and largely crystalline hafnia", "design": {"dopant": "Gd", "codopant": "Mg", "share": 25}, "added_cations_1e14_per_cm2": {"Gd": 5.44, "Mg": 1.81}, "method": "Learned potentials made this structure. NEP89 quenched the two films, and PET-MAD relaxed them, and then, with every mass set to 25 u, melted the middle of the stack at 5000 K, held it at 3200 K for 4.5 ps, cooled it to 1400 K in 9 ps and then to 100 K, and relaxed it. r²SCAN in VASP at 420 eV (PAW, Γ point, dipole correction) then relaxed it for up to 12 steps, towards 0.12 eV/Å. Atoms tagged 0 stayed where the potentials put them, and those tagged 2 moved as one body. A threshold shift is the vacuum step of a blank, which is the same stack with a layer of HfO₂, less this stack's. The learned potential is poor for open 4f shells, so it melted Y in place of Gd, and only the DFT relaxation tells the two apart. There Gd is trivalent, with its 4f electrons held in the core, so their levels are left out of the gap. Our DFT code has no PAW file of Eu, Gd or Yb with 4f in the core, so VASP calculated these cells. The undoped ones are our DFT code's.", "check_against_measurements": "This method missed its check: for six elements, differences between mean shifts were 0.32 V off, where 0.25 was allowed and predicting no change gives 0.44. That supports a large change's direction, and not its size. The other quantities are unchecked. Measured with Gd alone, in other stacks: about −0.35 V from a cap of unknown dose, though +0.11 V without the gate's silicon overlayer (Caraveo-Frescas et al., Applied Physics Letters, 2012).", "limits": "There is no silicon channel, gate metal or fixed charge, and the layer was put at the interface by hand. The potentials have no explicit long-range electrostatics. PET-MAD's energies favour large dipoles more than r²SCAN's do, so it probably exaggerates differences between layers. The slab's free faces can set its gap. The melt's height is fixed by an assumed volume for each oxide, which the added thickness mostly repeats.", "note": "This is one small glass. Its step scatters from glass to glass by 0.6 to 1.2 V, depending on the layer, so only the mean of many is a prediction. A state's shares are of its weight inside VASP's PAW spheres, and another division would give other shares.", "zero_of_the_shifts": "The blank only adds HfO₂ to HfO₂, which should shift nothing, yet its vacuum step lies 0.26 ± 0.05 V from that of the stack with no layer, for an unknown cause. So the zero of these shifts is unsure by about that much, and those from the blank were mostly more negative than the measured ones.", "threshold_shift_of_all_cells_V": {"mean": -0.456, "standard_error": 0.075, "cells": 126, "mean_from_the_stack_with_no_layer": -0.186}, "r2SCAN": {"vacuum_step_hafnia_less_silica_eV": -0.713, "slab_gap_eV": 4.272, "highest_filled_state_shares": {"O": 0.92, "Si": 0.0, "Hf": 0.04, "Gd": 0.04, "Mg": 0.0}, "lowest_empty_state_shares": {"O": 0.15, "Si": 0.0, "Hf": 0.85, "Gd": 0.0, "Mg": 0.0}, "threshold_shift_V": -1.286, "largest_force_left_eV_per_angstrom": 0.243, "dopants": {"Gd": {"effective_coordination_number": 5.03, "oxygen_bond_angstrom": 2.323, "share_of_its_oxygens_on_Si": 0.32, "share_of_its_oxygens_on_Hf": 0.55}, "Mg": {"effective_coordination_number": 4.22, "oxygen_bond_angstrom": 2.022, "share_of_its_oxygens_on_Si": 0.12, "share_of_its_oxygens_on_Hf": 0.5}}, "Si_O_Si_bridges": 45, "oxygens_on_one_Si": 6, "O_O_bonds": 0}, "HSE06_on_that_structure": {"slab_gap_eV": 5.299}, "structure_from_the_learned_potentials": {"cell_angstrom": [10.5, 10.5, 29.0], "elements": "O O O O Si O O Si O O O Si O O Si O O Si O O O O O O O O O O Si O Si O Si O O Si O Si O O O O Si O Si O O Si O O Si Si Si O O Si O O O O O Si Si O Si Si O Si Si Si O O O O O O O O O O O Hf Hf O Hf Hf O O O O O O O O O O O O O Hf O Hf O Hf O O O Hf O O O O Hf O O O O O Hf O Hf O Hf Hf Hf Hf Hf Hf Hf Hf O O O Hf Hf O O Hf O O O Hf O Hf Gd O O O Gd Gd Mg Gd O Gd O O O Gd Mg O O O O", "tags": "1011110101001111001100110100100110001000100101010101011100000001010010011121111122212121112221212222221212111222111122121121111121221222222211121111111111111111111", "positions_angstrom": [[1.0, 1.822, 9.986], [8.316, 8.392, 5.467], [5.235, 3.89, 11.784], [3.746, 10.331, 13.022], [1.565, 4.369, 12.258], [0.968, 7.231, 9.75], [6.318, 6.711, 5.288], [4.155, 3.697, 10.51], [1.421, 1.264, 5.542], [6.687, 0.865, 10.156], [6.534, 1.057, 5.967], [5.37, 5.598, 5.98], [4.366, 10.204, 10.474], [4.361, 5.044, 9.586], [8.317, 8.542, 11.551], [0.397, 3.188, 12.118], [9.181, 1.003, 5.608], [1.27, 0.757, 8.839], [7.883, 9.988, 12.231], [9.163, 1.394, 11.089], [0.269, 9.429, 5.743], [5.67, 9.144, 5.775], [7.575, 7.476, 12.543], [3.34, 7.549, 8.986], [2.613, 5.385, 7.583], [7.041, 3.721, 19.606], [7.86, 4.992, 8.144], [8.038, 2.604, 7.325], [6.054, 3.14, 13.07], [3.978, 0.631, 5.743], [2.709, 4.539, 6.199], [9.174, 6.131, 10.132], [2.141, 8.327, 9.816], [3.137, 3.019, 6.496], [5.168, 0.045, 8.04], [8.206, 8.943, 8.367], [1.469, 9.728, 9.354], [0.126, 0.5, 6.126], [1.202, 4.577, 5.606], [2.591, 0.856, 7.912], [2.675, 3.87, 11.121], [9.595, 8.329, 7.788], [6.825, 8.054, 6.049], [2.973, 7.176, 16.108], [2.78, 1.459, 6.411], [4.516, 2.286, 9.742], [8.992, 4.563, 5.805], [10.463, 6.781, 10.906], [10.44, 6.802, 5.814], [7.018, 1.981, 12.497], [10.389, 5.257, 6.287], [3.962, 9.319, 11.81], [3.793, 6.082, 8.424], [9.88, 8.092, 11.688], [9.511, 3.605, 9.838], [7.662, 0.938, 11.451], [3.939, 5.173, 5.311], [8.042, 10.459, 7.801], [7.034, 8.044, 7.678], [0.086, 0.824, 7.738], [4.993, 6.322, 7.38], [9.786, 8.22, 6.173], [7.77, 4.099, 6.794], [8.03, 8.788, 9.967], [9.235, 4.966, 9.014], [5.158, 0.742, 9.554], [6.305, 4.276, 6.136], [5.329, 0.082, 6.417], [10.267, 2.534, 10.78], [7.97, 1.132, 6.69], [10.423, 5.112, 7.922], [2.586, 8.56, 11.346], [4.99, 8.13, 12.129], [1.863, 3.599, 19.769], [5.7, 7.063, 23.658], [2.046, 1.969, 17.781], [7.622, 4.059, 16.74], [2.027, 0.263, 15.474], [5.114, 0.052, 19.847], [5.771, 6.748, 14.762], [8.462, 1.812, 21.895], [1.742, 8.808, 23.284], [4.329, 0.06, 22.185], [5.152, 2.538, 14.267], [9.576, 3.562, 22.185], [5.766, 5.29, 19.643], [5.741, 5.306, 21.702], [9.815, 3.602, 20.05], [9.605, 5.311, 18.025], [9.858, 0.085, 16.268], [8.142, 7.058, 23.71], [2.89, 0.059, 23.709], [3.214, 5.31, 21.896], [4.504, 3.542, 20.014], [0.449, 7.061, 23.656], [4.545, 7.044, 20.054], [5.7, 3.559, 23.66], [0.492, 8.808, 21.699], [2.89, 3.559, 23.712], [1.742, 5.309, 23.284], [8.141, 0.059, 23.708], [6.994, 8.808, 23.285], [7.054, 6.798, 19.37], [1.743, 1.807, 23.284], [8.233, 7.197, 16.282], [0.491, 5.31, 21.698], [9.842, 0.032, 19.946], [0.953, 8.879, 19.644], [7.561, 9.123, 18.465], [3.213, 1.811, 21.896], [8.464, 8.809, 21.895], [8.462, 5.31, 21.894], [0.66, 5.317, 19.562], [0.098, 3.371, 15.65], [9.818, 7.039, 20.031], [10.129, 8.69, 18.005], [8.141, 3.561, 23.712], [5.74, 1.801, 21.702], [0.948, 1.796, 19.647], [0.49, 1.8, 21.7], [8.97, 0.037, 18.119], [3.379, 3.977, 16.117], [6.993, 1.808, 23.286], [8.671, 7.246, 18.267], [5.824, 8.678, 19.444], [3.233, 3.614, 18.082], [5.777, 1.929, 19.416], [3.214, 7.018, 18.232], [4.328, 3.561, 22.188], [8.568, 3.381, 18.379], [2.89, 7.059, 23.71], [5.741, 8.807, 21.702], [1.911, 0.112, 19.941], [9.579, 0.06, 22.183], [6.993, 5.309, 23.286], [3.213, 8.809, 21.895], [0.45, 3.561, 23.654], [4.328, 7.061, 22.185], [5.7, 0.06, 23.658], [0.449, 0.06, 23.656], [10.05, 1.905, 18.061], [0.736, 1.633, 16.27], [0.705, 5.705, 11.82], [9.579, 7.06, 22.183], [9.383, 5.189, 15.676], [2.172, 8.743, 18.006], [5.616, 9.59, 15.284], [7.55, 1.477, 18.486], [7.26, 8.379, 14.69], [5.54, 4.219, 15.907], [2.104, 5.408, 15.445], [4.134, 0.644, 14.874], [4.714, 5.331, 17.944], [1.116, 8.618, 16.131], [6.758, 4.426, 13.748], [4.892, 8.219, 17.8], [1.868, 7.018, 19.844], [5.74, 6.25, 12.664], [4.688, 7.966, 15.872], [4.975, 2.466, 17.673], [0.423, 6.625, 15.456], [2.257, 4.66, 13.63], [1.98, 5.344, 17.935]]}, "structure_after_r2SCAN": {"cell_angstrom": [10.5, 10.5, 29.0], "elements": "O O O O Si O O Si O O O Si O O Si O O Si O O O O O O O O O O Si O Si O Si O O Si O Si O O O O Si O Si O O Si O O Si Si Si O O Si O O O O O Si Si O Si Si O Si Si Si O O O O O O O O O O O Hf Hf O Hf Hf O O O O O O O O O O O O O Hf O Hf O Hf O O O Hf O O O O Hf O O O O O Hf O Hf O Hf Hf Hf Hf Hf Hf Hf Hf O O O Hf Hf O O Hf O O O Hf O Hf Gd O O O Gd Gd Mg Gd O Gd O O O Gd Mg O O O O", "tags": "1011110101001111001100110100100110001000100101010101011100000001010010011121111122212121112221212222221212111222111122121121111121221222222211121111111111111111111", "positions_angstrom": [[0.897, 1.749, 10.013], [8.316, 8.392, 5.467], [5.03, 3.71, 11.582], [3.175, 10.741, 12.83], [1.632, 4.408, 12.007], [0.891, 7.339, 9.834], [6.318, 6.711, 5.288], [4.069, 3.663, 10.293], [1.421, 1.264, 5.542], [6.614, 0.939, 10.176], [6.534, 1.057, 5.967], [5.37, 5.598, 5.98], [4.226, 10.386, 10.441], [4.409, 5.125, 9.596], [8.136, 8.512, 11.541], [0.494, 3.201, 12.1], [9.181, 1.003, 5.608], [1.27, 0.757, 8.839], [7.732, 9.985, 12.222], [9.059, 1.489, 11.235], [0.269, 9.429, 5.743], [5.67, 9.144, 5.775], [7.204, 7.433, 12.281], [3.3, 7.526, 8.994], [2.613, 5.385, 7.583], [5.854, 3.464, 18.955], [7.86, 4.992, 8.144], [8.038, 2.604, 7.325], [5.762, 3.138, 12.95], [3.978, 0.631, 5.743], [2.709, 4.539, 6.199], [9.129, 6.164, 10.085], [2.14, 8.336, 9.848], [3.137, 3.019, 6.496], [5.168, 0.045, 8.04], [8.206, 8.943, 8.367], [1.512, 9.746, 9.387], [0.126, 0.5, 6.126], [1.202, 4.577, 5.606], [2.591, 0.856, 7.912], [2.526, 3.879, 10.716], [9.595, 8.329, 7.788], [6.825, 8.054, 6.049], [1.988, 6.978, 15.445], [2.78, 1.459, 6.411], [4.467, 2.344, 9.425], [8.992, 4.563, 5.805], [10.358, 6.813, 10.935], [10.44, 6.802, 5.814], [6.836, 1.976, 12.572], [10.389, 5.257, 6.287], [3.784, 9.666, 11.857], [3.793, 6.082, 8.424], [9.691, 8.033, 11.803], [9.52, 3.623, 9.864], [7.548, 0.985, 11.513], [3.939, 5.173, 5.311], [8.042, 10.459, 7.801], [7.034, 8.044, 7.678], [0.086, 0.824, 7.738], [4.993, 6.322, 7.38], [9.786, 8.22, 6.173], [7.77, 4.099, 6.794], [8.032, 8.84, 9.952], [9.235, 4.966, 9.014], [5.118, 0.81, 9.497], [6.305, 4.276, 6.136], [5.329, 0.082, 6.417], [10.23, 2.534, 10.829], [7.97, 1.132, 6.69], [10.423, 5.112, 7.922], [2.707, 8.5, 11.354], [4.991, 8.731, 12.398], [0.666, 3.383, 19.055], [4.523, 6.845, 22.916], [0.71, 1.832, 17.02], [6.31, 4.096, 16.222], [0.8, 0.104, 14.85], [3.946, -0.202, 19.208], [4.821, 6.781, 14.315], [7.286, 1.593, 21.154], [0.566, 8.59, 22.543], [3.152, -0.159, 21.444], [4.71, 2.614, 14.038], [8.399, 3.343, 21.443], [4.626, 5.051, 18.924], [4.564, 5.088, 20.96], [8.624, 3.377, 19.302], [8.468, 5.129, 17.329], [8.366, -0.125, 15.456], [6.965, 6.839, 22.969], [1.713, -0.159, 22.967], [2.037, 5.092, 21.155], [3.329, 3.323, 19.284], [-0.728, 6.843, 22.915], [3.389, 6.792, 19.35], [4.523, 3.341, 22.918], [-0.685, 8.589, 20.958], [1.714, 3.341, 22.971], [0.565, 5.091, 22.543], [6.964, -0.16, 22.967], [5.818, 8.59, 22.544], [5.882, 6.549, 18.586], [0.566, 1.589, 22.543], [7.269, 7.182, 15.595], [-0.686, 5.092, 20.957], [8.621, -0.136, 19.24], [-0.232, 8.674, 18.907], [6.398, 8.907, 17.834], [2.036, 1.592, 21.154], [7.288, 8.59, 21.154], [7.285, 5.092, 21.153], [-0.497, 5.103, 18.818], [-1.176, 3.119, 14.85], [8.662, 6.864, 19.305], [8.97, 8.567, 17.294], [6.964, 3.342, 22.97], [4.564, 1.583, 20.961], [-0.317, 1.601, 18.888], [-0.687, 1.582, 20.959], [7.721, -0.153, 17.425], [2.25, 3.545, 15.44], [5.816, 1.589, 22.545], [7.535, 7.059, 17.567], [4.681, 8.441, 18.788], [2.046, 3.324, 17.431], [4.584, 1.659, 18.75], [2.078, 6.807, 17.564], [3.151, 3.342, 21.447], [7.326, 3.207, 17.667], [1.714, 6.84, 22.968], [4.564, 8.589, 20.96], [0.674, -0.07, 19.133], [8.402, -0.158, 21.442], [5.816, 5.091, 22.545], [2.036, 8.591, 21.154], [-0.727, 3.343, 22.913], [3.151, 6.843, 21.444], [4.524, -0.158, 22.916], [-0.728, -0.159, 22.915], [8.773, 1.68, 17.3], [-0.608, 1.392, 15.513], [0.647, 5.691, 11.744], [8.402, 6.842, 21.442], [8.163, 5.061, 14.894], [0.996, 8.488, 17.286], [4.563, 9.759, 15.08], [6.308, 1.285, 17.748], [6.373, 8.876, 14.311], [4.314, 4.596, 15.168], [1.114, 5.23, 14.96], [3.1, 1.01, 14.872], [3.501, 5.076, 17.267], [-0.015, 8.348, 15.372], [6.37, 4.583, 13.423], [3.711, 8.033, 17.188], [0.691, 6.791, 19.117], [5.209, 6.442, 12.306], [3.616, 8.038, 15.262], [3.555, 1.902, 17.099], [-0.562, 6.301, 14.68], [2.576, 4.869, 13.2], [0.848, 5.117, 17.182]]}, "run_times": ["melt and quench of 2 cells with the learned potential PET-MAD, 64 runs (163 atoms): 2,871 to 4,697 s each on 4 vCPUs (AMD EPYC).", "r²SCAN relaxation in VASP, 126 runs (163 atoms): 988 to 4,144 s each on 16 vCPUs (AMD EPYC, Intel Xeon).", "HSE06 single point in VASP, 4 runs (163 atoms): 1,244 to 1,640 s each on 16 vCPUs (AMD EPYC, Intel Xeon)."]}